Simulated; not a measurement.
{"formula": "Nb2VFe", "space_group": "P4/mmm", "property": "plasma frequency and Fermi velocity", "method": {"name": "r²SCAN", "program": "The DFT code and BoltzTraP2 26.3.1", "known_error": "In our tests on 28 metals, its plasma frequencies missed the measured ones by 13% in the median and were mostly too high, most of all in the magnets Fe and FeSn, at 1.7 and 2.6 times the measured."}, "notes": ["BoltzTraP2 interpolated the bands from 312 irreducible k-points. The sums over the Fermi surface are at 300 K, without spin–orbit coupling. The plasma frequency is Drude's, unscreened. All electrons are taken to have one mean free path λ, which isn't calculated. Correlations that make electrons heavier are left out.", "These are the figures of the magnetic order that is given, and can change much with that order.", "The remaining notes are on the crystal's structure and ground state.", "r²SCAN puts the magnetic metals Cr, Fe and Co too low in energy beside many of their compounds, so one that has been made can seem unstable, most of all where that element is among its competing phases.", "r²SCAN can give a metal moments that are too large, or that the real one lacks, and can choose the wrong order."], "structure": {"cell": {"a": 3.11, "c": 6.249}, "sites": [["Nb", "2g", 0, 0, 0.2544], ["V", "1c", 0.5, 0.5, 0], ["Fe", "1d", 0.5, 0.5, 0.5]], "relaxed_in": "r²SCAN", "starting_structure": "a calculated one from the Alexandria database"}, "values": {"plasma_frequency_eV": 5.82, "rms_fermi_velocity_1e5_m_per_s": 5.06, "resistivity_times_mean_free_path_1e-16_ohm_m2": 8.04, "lowest_plasma_frequency_eV": 5.4, "highest_plasma_frequency_eV": 6.02, "resistivity_times_mean_free_path_along_best_axis_1e-16_ohm_m2": 7.47, "resistivity_times_mean_free_path_along_worst_axis_1e-16_ohm_m2": 9.5, "spin_polarisation_of_current_percent": -13}, "ground_state": {"method": "r²SCAN", "program": "dft", "energy_above_hull_meV_per_atom": 81, "magnetic_order": "ferrimagnetic"}, "notes_on_the_results": {"notes": ["The plasma frequency is 6.02 eV in the ab plane and 5.40 along c, with a root mean square of 5.82.", "The resistivity times λ is 7.47 × 10⁻¹⁶ Ω m² in the ab plane and 9.50 along c, with a harmonic mean of 8.04.", "The mean plasma frequency is 3.84 eV for the majority spin and 4.37 eV for the minority spin, which add in squares. In these sums the two spins have 0.44 and 0.33 states per eV and atom, with root-mean-square velocities of 4.43 and 5.78 × 10⁵ m/s. With one relaxation time, the current's spin polarisation is 13%, in favour of the minority spin."]}, "run_times": {"this_property": ["r²SCAN single point with band energies, 3 runs (4 atoms, 3,468 k-points, spin-polarised): from 9 s (bands at 312 k-points) to 10 s (bands at 126 k-points) on 16 vCPUs (AMD EPYC), summing to 28 s.", "BoltzTraP2, band interpolation and Boltzmann transport, 2 runs (4 atoms, 11 bands): 11 s (126 irreducible k-points) and 11 s (312 irreducible k-points) on 4 vCPUs (Intel Xeon).", "Together these used 8.9 vCPU-minutes."]}}